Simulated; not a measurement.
{"formula": "KTlMnBr4", "space_group": "P2_1/m", "property": "effective masses", "method": {"name": "r²SCAN+U+rVV10 without spin–orbit coupling or phonons, as the bare bands' conductivity masses, averaged over each edge's carriers at 300 K", "program": "The DFT code and BoltzTraP2 26.3.1"}, "notes": ["A carrier's mass is the harmonic mean over directions.", "The distance to the next band is the least at one k-point, among the states within 0.1 eV of the edge.", "The masses are averaged over magnetic domains.", "Spin–orbit coupling on its heavy atoms can change the masses markedly.", "The moments are held in their order, which a real crystal may have lost at 300 K. Another order, even of nearly the same energy, can halve or double a heavy mass.", "These masses can depend strongly on the U, and with the same U two codes differed by a quarter in one of our tests. Real carriers in such a crystal may hop as small polarons, which are left out.", "The remaining notes are on the crystal's structure and ground state.", "In our tests on five chlorides and bromides, the gap in r²SCAN with a U was up to 1.5 eV too narrow.", "With spin–orbit coupling a gap in r²SCAN+U+rVV10 is usually too narrow, so it needn't be nearer the real one than the gap without.", "r²SCAN+U+rVV10 can choose the wrong magnetic order, or give one to a crystal that really has none."], "caution": "Some of these results are doubtful; see the notes after them.", "structure": {"cell": {"a": 7.445, "b": 7.35, "c": 8.921, "beta": 108.1}, "sites": [["K", "2e", 0.2271, 0.25, 0.0583], ["Tl", "2e", 0.2566, 0.25, 0.5637], ["Mn", "2e", 0.7746, 0.25, 0.2], ["Br", "2e", 0.584, 0.25, 0.3848], ["Br", "2e", 0.5854, 0.25, 0.9142], ["Br", "4f", -0.0069, 0.0078, 0.7434]], "relaxed_in": "r²SCAN+U+rVV10 (U = 1.7 eV on Mn)", "starting_structure": "a calculated one from the Alexandria database"}, "values": {"electron_mass_mₑ": 1.1, "electron_masses_by_direction_mₑ": {"at 7° from the normal to the ab plane": 0.88, "at 7° from a": 1.2, "along b": 1.4}, "electron_density_of_states_mass_mₑ": 0.99, "effective_density_of_conduction_states_at_300_K_per_cm3": 2.5e+19, "distance_to_the_next_conduction_band_of_its_spin_eV": 0.17, "hole_mass_mₑ": 11, "hole_masses_by_direction_mₑ": {"along b": 7.4, "at 19° from [10−1]": 12, "at 8° from [101]": 22}, "hole_density_of_states_mass_mₑ": 11, "effective_density_of_valence_states_at_300_K_per_cm3": 8.7e+20, "distance_to_the_next_valence_band_of_its_spin_eV": 0.0}, "ground_state": {"method": "r²SCAN+U+rVV10", "program": "dft", "energy_above_hull_meV_per_atom": 45, "magnetic_order": "antiferromagnetic"}, "notes_on_the_results": {"notes": ["The magnetic cell is twice as large as the crystal's primitive cell. That folds the bands, so the next band can be the same one, brought from another wavevector."], "on_the_method": {"known_error": "We have no test on magnets or on bands as narrow as its holes', whose masses depend strongly on the functional and the U, and whose real carriers often hop as small polarons."}}, "run_times": {"this_property": ["r²SCAN+U+rVV10 single point with band energies, 8 runs (28 atoms, 45 k-points, spin-polarised): from 26 s (bands at 1 k-point) to 6.1 min (bands at 253 k-points) on 16 vCPUs, summing to 29 min.", "BoltzTraP2, band interpolation and Boltzmann transport (28 atoms, 30 bands, 516 irreducible k-points): 5 s on 4 vCPUs (AMD EPYC).", "Together these used 7.8 vCPU-hours."]}}